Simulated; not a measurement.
{"formula": "BaRu3Sn6", "space_group": "Cmcm", "property": "Bader charges", "method": {"name": "r²SCAN, with Bader's analysis of the density", "program": "our DFT code", "known_error": "In our tests on over 100 crystals, our DFT code's and VASP's mean charges of an element differed by 0.01 e in the median, and by about 0.3 e at most, in perchlorates, where our DFT code's match a calculation with all the electrons."}, "notes": ["Sites are numbered by element in the order of the structure's list, and are given only where an element's atoms differ by 0.05 e or more.", "A Bader charge is not an oxidation state: in a salt it's usually smaller, and in an alloy it also counts how the atoms share the space.", "Our own script averages the atoms' charges, and gives any maximum of the density on a bond between two like atoms of a non-metal or metalloid to those atoms.", "Electrons between the atoms, as in an electride, count as an atom's unless the density has a maximum there.", "The values leave out spin–orbit coupling."], "values": {"mean_charges_e": {"Ba": 1.26, "Ru": -0.73, "Sn": 0.15}, "charges_of_unlike_sites_e": {"Ru1": -0.8, "Ru2": -0.69, "Sn1": 0.44, "Sn2": 0.39, "Sn3": 0.09, "Sn4": -0.04}, "mean_basin_volumes_Å3": {"Ba": 28.8, "Ru": 19.5, "Sn": 25.4}}, "structure": {"cell": {"a": 8.141, "b": 26.32, "c": 4.468}, "sites": [["Ba", "4c", 0, 0.0898, 0.25], ["Ru", "4c", 0, 0.5376, 0.25], ["Ru", "8g", 0.1887, 0.7162, 0.25], ["Sn", "4c", 0, 0.2514, 0.25], ["Sn", "4c", 0, 0.6352, 0.25], ["Sn", "8g", 0.1904, 0.8231, 0.25], ["Sn", "8g", 0.191, 0.4527, 0.25]], "relaxed_in": "r²SCAN", "starting_structure": "a calculated one from the Materials Project"}, "ground_state": {"method": "r²SCAN", "program": "our DFT code", "energy_above_hull_meV_per_atom": 0, "magnetic_order": "none"}, "run_times": {"this_property": ["Our DFT code, r²SCAN single point with Bader charges (20 atoms, 180 k-points): 29 s on 16 vCPUs (AMD EPYC)."]}}